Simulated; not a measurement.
{"formula": "TaSi2", "space_group": "P6_222", "property": "electric field gradients and quadrupole couplings", "method": {"name": "r²SCAN", "program": "dft", "known_error": "In our tests on 74 crystals, 83 quadrupole couplings of various elements lay typically 10% from the measured ones, and within 25% four times in five, though small ones can be far off."}, "notes": ["The gradients are for atoms at rest. Vzz is the tensor's principal value of largest size. A coupling is the size of eQVzz/h, for the isotope's tabulated quadrupole moment Q (Stone, IAEA, INDC(NDS)-0833, 2021).", "Spin–orbit coupling is left out, which can move the gradients at and beside Ta. In our tests it moved some heavy elements' by next to nothing, and Bi's in Bi₂Se₃ by over half."], "caution": "Some of these results are doubtful; see the notes after them.", "values": {"sites": {"Ta": {"Vzz_1e21_V_per_m2": 7.0, "asymmetry": 0.78, "Vzz_axis": "at right angles to c (towards a neighbouring Si)", "isotope": "181Ta", "quadrupole_coupling_size_MHz": 536, "highest_NQR_line_MHz": 107}, "Si": {"Vzz_1e21_V_per_m2": -2.67, "asymmetry": 0.49}}}, "structure": {"cell": {"a": 4.78, "c": 6.555}, "sites": [["Ta", "3c", 0.5, 0, 0], ["Si", "6i", 0.1583, 0.3166, 0]], "relaxed_in": "r²SCAN", "starting_structure": "a calculated one from the Materials Project"}, "ground_state": {"method": "r²SCAN", "program": "dft", "energy_above_hull_meV_per_atom": 0, "magnetic_order": "none"}, "notes_on_the_results": {"notes": ["By Löwdin's projections, Ta's d orbitals hold 4.44 electrons, and dxy + dx²−y² − (dxz + dyz)/2 − dz² is +0.12, with z along the axis of Vzz. These counts move charge from anions to cations, so they compare only between sites with like neighbours, and to about 0.03 electron. A positive imbalance makes Vzz more positive, but uneven p orbitals, which aren't counted, often outweigh it.", "At Si, a coarser mesh of k-points may change the gradient by up to a quarter, or by 0.04 × 10²¹ V/m² where it is small."]}, "run_times": {"this_property": ["r²SCAN single point with electric field gradients (9 atoms, 3,757 k-points): 11 s on 16 vCPUs (AMD EPYC).", "r²SCAN single point with electric field gradients (9 atoms, 1,690 k-points): 13 s on 4 vCPUs (AMD EPYC).", "r²SCAN single point (9 atoms, 968 k-points): 22 s on 4 vCPUs (Intel Xeon).", "Together these used 5.3 vCPU-minutes."]}}